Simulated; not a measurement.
{"formula": "Hf4FeCo3", "space_group": "I4/mmm", "property": "Bader charges", "method": {"name": "r²SCAN, with Bader's analysis of the density", "program": "our DFT code", "known_error": "In our tests on over 100 crystals, our DFT code's and VASP's mean charges of an element differed by 0.01 e in the median, and by about 0.3 e at most, in perchlorates, where our DFT code's match a calculation with all the electrons."}, "notes": ["A Bader charge is not an oxidation state: in a salt it's usually smaller, and in an alloy it also counts how the atoms share the space.", "Our own script averages the atoms' charges, and gives any maximum of the density on a bond between two like atoms of a non-metal or metalloid to those atoms.", "Electrons between the atoms, as in an electride, count as an atom's unless the density has a maximum there.", "The values leave out spin–orbit coupling.", "The remaining notes are on the crystal's structure and ground state.", "r²SCAN puts the magnetic metals Cr, Fe and Co too low in energy beside many of their compounds, so one that has been made can seem unstable, most of all where that element is among its competing phases.", "r²SCAN can give a metal moments that are too large, or that the real one lacks, and can choose the wrong order."], "structure": {"cell": {"a": 4.473, "c": 12.644}, "sites": [["Hf", "8g", 0, 0.5, 0.1241], ["Fe", "2a", 0, 0, 0], ["Co", "2b", 0, 0, 0.5], ["Co", "4e", 0, 0, 0.2506]], "relaxed_in": "r²SCAN", "starting_structure": "a calculated one from the Alexandria database"}, "values": {"mean_charges_e": {"Hf": 1.35, "Fe": -1.36, "Co": -1.35}, "mean_basin_volumes_Å3": {"Hf": 14.1, "Fe": 17.6, "Co": 17.6}}, "ground_state": {"method": "r²SCAN", "program": "our DFT code", "energy_above_hull_meV_per_atom": 7, "magnetic_order": "ferromagnetic"}, "run_times": {"this_property": ["Our DFT code, r²SCAN single point with Bader charges (8 atoms, 800 k-points, spin-polarised): 2.3 min on 4 vCPUs (AMD EPYC)."]}}